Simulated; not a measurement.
{"formula": "CsRbIn2Cl4", "space_group": "P2/m", "property": "effective masses", "method": {"name": "r²SCAN+rVV10 without spin–orbit coupling or phonons, as the bare bands' conductivity masses, averaged over each edge's carriers at 300 K", "program": "The DFT code and BoltzTraP2 26.3.1", "known_error": "In our tests against HSE06 with spin–orbit coupling, r²SCAN's mean masses were 8% off for the electrons of 12 semiconductors and 13% off for the holes of nine, which were mostly too light."}, "notes": ["A carrier's mass is the harmonic mean over directions.", "The distance to the next band is the least at one k-point, among the states within 0.1 eV of the edge.", "Coordinates of k are in the reciprocal axes of the conventional cell.", "The remaining notes are on the crystal's structure and ground state.", "The gap of a halide in r²SCAN+rVV10 is typically 25 to 35% too narrow, by our tests."], "values": {"electron_mass_mₑ": 0.53, "electron_masses_by_direction_mₑ": {"at 5° from the normal to the bc plane": 0.65, "across that direction": 0.49}, "electron_density_of_states_mass_mₑ": 0.52, "effective_density_of_conduction_states_at_300_K_per_cm3": 9.4e+18, "conduction_bottom_at": "zone-boundary point k = (0.5, 0, 0)", "distance_to_the_next_conduction_band_eV": 0.65, "hole_mass_mₑ": 2.6, "hole_masses_by_direction_mₑ": {"along b": 2.0, "at 8° from c": 2.9, "at 8° from the normal to the bc plane": 3.3}, "hole_density_of_states_mass_mₑ": 3.2, "effective_density_of_valence_states_at_300_K_per_cm3": 1.5e+20, "valence_top_at": "zone-boundary point k = (0.5, 0.5, 0)", "distance_to_the_next_valence_band_eV": 0.43}, "structure": {"cell": {"a": 7.883, "b": 4.659, "c": 8.094, "beta": 109.92}, "sites": [["Cs", "1a", 0, 0, 0], ["Rb", "1f", 0, 0.5, 0.5], ["In", "1e", 0.5, 0.5, 0], ["In", "1g", 0.5, 0, 0.5], ["Cl", "2m", 0.2626, 0, 0.747], ["Cl", "2n", 0.2688, 0.5, 0.2639]], "relaxed_in": "r²SCAN+rVV10", "starting_structure": "a calculated one from the Alexandria database"}, "ground_state": {"method": "r²SCAN+rVV10", "program": "dft", "energy_above_hull_meV_per_atom": 126, "magnetic_order": "none"}, "run_times": {"this_property": ["r²SCAN+rVV10 single point with band energies, 5 runs (8 atoms, 32 k-points): from 5 s (bands at 320 k-points) to 10 s (bands at 63 k-points) on 16 vCPUs, summing to 37 s.", "BoltzTraP2, band interpolation and Boltzmann transport (8 atoms, 3 bands, 508 irreducible k-points): 4 s on 4 vCPUs (AMD EPYC).", "Together these used 10 vCPU-minutes."]}}